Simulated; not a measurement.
{"property": "adsorption energy", "adsorbate": "C2H6", "adsorbate_name": "ethane", "adsorbate_formula": "C2H6", "surface": "a free sheet of graphene", "series": ["Adsorption of ethyl compounds, EtX, on a free sheet of graphene, changing the head group X", "Adsorption of C2H6 on layered materials, changing the material"], "definition": "The energy of the slab with one adsorbate, less those of the relaxed clean slab and the free adsorbate, so that a negative one means binding. It has no zero-point, thermal or spin–orbit term.", "method": "Plane-wave PAW DFT, with a dipole correction and Gaussian smearing of 0.2 eV, extrapolated to none. r²SCAN+rVV10 relaxed the slabs at a cutoff of 570 eV with a shifted 3×3 mesh. rev-vdW-DF2 and RPBE-D3 are self-consistent single points on those structures, at 510 eV. D3 is the dftd3 library's, with zero damping for RPBE. The free adsorbate is in a box, at Γ with 0.01 eV of smearing. The DFT code's cutoffs are the middle of a smooth edge, and its single points have its search for lower electronic states. The slab's runs have no spin.", "slab": "The sheet has the bulk crystal's lattice, and one atom is held so that it can't drift. Its cell has 50 C, and one adsorbate on one side, which is 0.77 per nm².", "search": "The learned potential PET-MAD with D3 and another learned potential proposed poses from 240 starts and 48 further moves. DFT took a few steps in 2 trials, and went on to relax 2. The search was for the whole molecule, and didn't look for its reactions, whose products may lie much lower. Starts were put in contact, so a barrier may lie between the gas and a structure here.", "known_errors": "Against 9 measured energies of hydrocarbons, N₂ and CO on graphite or graphene, r²SCAN+rVV10 passed our check. It missed them by 0.01 eV on average (3% of their mean), and changes between like cases by 0.02 eV (7%). The other methods' errors in the energies were 6% in rev-vdW-DF2 and 6% in RPBE-D3. In 76 adsorptions of molecules on silicon and, less often, its oxide and nitride, mostly weak ones, the mean differences from our values corrected to CCSD(T) were 8% (0.05 eV) for r²SCAN+rVV10, 10% for rev-vdW-DF2, 12% for ωB97M-V, 15% for RPBE-D3 and 17% for HSE06-D3. In 70 random cases, two searches that were at least as thorough as this one differed by over 0.05 eV in five (by up to 1.2 eV, or about 50%), and in a sixth only one of them found a minimum with the molecule whole. So a lower structure is missed in a few per cent or more. In 25 cases, 1.3 to 2 times the area moved the energy by 0.02 eV on average (1%), and 0.19 at most. In 27 cases on nine crystalline faces, a slab half as thick again moved it by 0.01 eV on average (1%) and 0.08 at most, but on rutile TiO₂(110) the thickness moved it by up to 0.3 eV (12%).", "adsorption_energy_eV": {"r²SCAN+rVV10": -0.2, "rev-vdW-DF2": -0.2, "RPBE-D3": -0.22}, "agreement": "The 3 functionals agree on the sign. They span 0.02 eV, or 10% of r²SCAN+rVV10's value.", "in_r²SCAN+rVV10": {"geometry": {"about": "A bond here is a distance within 0.4 Å of the sum of two covalent radii, or 0.3 Å with H.", "binding": "No atom of it is within bonding distance of the surface, and it has no ordinary hydrogen bond.", "pair_that_comes_nearest_to_a_bond_ang": {"adsorbate H to surface C": 2.92}, "height_of_its_lowest_C_over_the_outermost_C_ang": 3.38, "its_most_changed_bonds_free_and_adsorbed_ang": {"C–H": [[1.091, 1.092], [1.091, 1.092], [1.091, 1.092], [1.091, 1.092]], "C–C": [[1.522, 1.522]]}, "largest_move_in_the_slab_but_for_H_ang": {"C": 0.04}, "shortest_distance_to_its_periodic_images_ang": 9.47}, "parts_of_the_energy_eV": {"straining_the_slab": 0.0, "straining_the_adsorbate": 0.0, "joining_the_two_in_those_shapes": -0.2}, "rVV10's_term_within_the_whole_eV": -0.13, "bader_charges_e": {"net_on_the_adsorbate's_atoms": 0.0}, "dipole_of_the_free_adsorbate_debye": 0.0, "work_function_clean_and_covered_eV": [4.27, 4.27], "other_relaxed_structures": [{"binding": "No atom of it is within bonding distance of the surface, and it has no ordinary hydrogen bond.", "energy_from_the_same_zero_eV": -0.16}], "structure": {"about": "In Å, from the slab's nearest atom, with z along the outward normal.", "cell_ang": [[12.274, 0.0, 0.0], [-6.137, 10.629, 0.0], [0.0, 0.0, 21.0]], "adsorbate": ["C -3.02 1.46 3.39", "C -1.65 0.80 3.56", "H -3.67 0.85 2.76", "H -2.93 2.44 2.92", "H -3.52 1.59 4.35", "H -1.14 0.68 2.60", "H -1.74 -0.19 4.01", "H -1.00 1.40 4.20"], "nearest_atoms_of_the_slab": ["C 0.00 0.00 0.00", "C 0.00 1.42 0.00", "C -1.23 -0.71 0.00", "C -1.23 2.13 -0.01", "C -2.46 0.00 -0.01", "C -2.46 1.42 -0.02", "C -3.68 2.13 -0.02", "C -4.91 1.42 -0.01", "C -4.91 0.00 0.00", "C -3.68 -0.71 0.00", "C -3.68 3.54 -0.01", "C -2.46 4.25 0.00", "C -1.23 3.54 0.00", "C 1.23 -0.71 0.01", "C 1.23 2.13 0.00", "C -1.23 -2.13 0.02"]}}, "orbital_levels_from_the_vacuum_eV": {"about": "An empty level within 1.2 eV of the vacuum is left out.", "r²SCAN+rVV10": {"free_adsorbate": {"highest_filled": -8.42}}}, "runs_below": "They are those on the slab with its adsorbate, and any that ran out of memory. The references' had like inputs, and are left out with their warnings. The first steps were stopped after six on purpose, which the DFT code can call a failure.", "run_times": ["relaxations with a learned potential, and not DFT (58 atoms): 19 s on one shared H100.", "search for poses with the learned potential PET-MAD-S 1.6.0 and D3 (58 atoms): 1,063 s on 16 vCPUs (AMD EPYC).", "r²SCAN+rVV10 first steps from several poses in the DFT code (58 atoms): 202 s on 8 vCPUs (AMD EPYC).", "r²SCAN+rVV10 relaxation, 2 runs (58 atoms): 57 to 59 s each on 8 vCPUs (Intel Xeon).", "r²SCAN+rVV10 single point, 2 runs (58 atoms): 42 to 92 s each on 8 vCPUs (AMD EPYC).", "rev-vdW-DF2 and RPBE single points (58 atoms): 87 s on 8 vCPUs (Intel Xeon)."]}